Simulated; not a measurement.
{"material": "amorphous SiO₂/largely crystalline HfO₂ with an oxide layer of 75% U and 25% B", "family": "dipole layers between amorphous silica and largely crystalline hafnia", "design": {"dopant": "U", "codopant": "B", "share": 25}, "added_cations_1e14_per_cm2": {"B": 1.81, "U": 5.44}, "method": "Learned potentials made this structure. NEP89 quenched the two films, and PET-MAD relaxed them, and then, with every mass set to 25 u, melted the middle of the stack at 5000 K, held it at 3200 K for 4.5 ps, cooled it to 1400 K in 9 ps and then to 100 K, and relaxed it. r²SCAN at 500 eV (PAW, Γ point, dipole correction) then relaxed it for up to 12 steps, towards 0.12 eV/Å. Atoms tagged 0 stayed where the potentials put them, and those tagged 2 moved as one body. The undoped stacks' and crystalline oxides' values were calculated beforehand in the DFT code, with the same PAW files. A threshold shift is the vacuum step of a blank, which is the same stack with a layer of HfO₂, less this stack's.", "check_against_measurements": "This method missed its check: for six elements, differences between mean shifts were 0.32 V off, where 0.25 was allowed and predicting no change gives 0.44. That supports a large change's direction, and not its size. The other quantities are unchecked. No measured shift was compared for B. No measured shift was compared for U.", "limits": "There is no silicon channel, gate metal or fixed charge, and the layer was put at the interface by hand. The potentials have no explicit long-range electrostatics. PET-MAD's energies favour large dipoles more than r²SCAN's do, so it probably exaggerates differences between layers. The slab's free faces can set its gap. The melt's height is fixed by an assumed volume for each oxide, which the added thickness mostly repeats.", "note": "This is one small glass. Its step scatters from glass to glass by 0.6 to 1.2 V, depending on the layer, so only the mean of many is a prediction. A state's shares are as the DFT code divides it among the atoms, and another division would give other shares.", "zero_of_the_shifts": "The blank only adds HfO₂ to HfO₂, which should shift nothing, yet its vacuum step lies 0.26 ± 0.05 V from that of the stack with no layer, for an unknown cause. So the zero of these shifts is unsure by about that much, and those from the blank were mostly more negative than the measured ones.", "threshold_shift_of_all_cells_V": {"mean": -0.336, "standard_error": 0.064, "cells": 117, "mean_from_the_stack_with_no_layer": -0.076}, "r2SCAN": {"vacuum_step_hafnia_less_silica_eV": -0.669, "slab_gap_eV": 1.168, "highest_filled_state_shares": {"Si": 0.0, "O": 0.94, "Hf": 0.05, "U": 0.01, "B": 0.0}, "lowest_empty_state_shares": {"Si": 0.0, "O": 0.08, "Hf": 0.0, "U": 0.92, "B": 0.0}, "threshold_shift_V": -1.114, "largest_force_left_eV_per_angstrom": 0.088, "dopants": {"B": {"effective_coordination_number": 2.98, "oxygen_bond_angstrom": 1.372, "share_of_its_oxygens_on_Si": 0.6, "share_of_its_oxygens_on_Hf": 0.2}, "U": {"effective_coordination_number": 5.13, "oxygen_bond_angstrom": 2.049, "share_of_its_oxygens_on_Si": 0.35, "share_of_its_oxygens_on_Hf": 0.58}}, "Si_O_Si_bridges": 39, "oxygens_on_one_Si": 18, "O_O_bonds": 0}, "structure_from_the_learned_potentials": {"cell_angstrom": [10.5, 10.5, 30.0], "elements": "Si Si Si O O Si O Si O O O O O Si O Si O Si O O O Si O O Si O O O O O Si Si Si O Si Si O Si O O O O Si O Si O O O O O Si Si O O O Si Si O O O Si O O Si O O O O O O O O O O Hf O Hf Hf Hf O O Hf O O O O O O Hf Hf O Hf Hf O O Hf Hf O O Hf Hf Hf O O O Hf O Hf O Hf Hf O O O O O Hf O O Hf O O O O O O O O O O Hf O O O O O Hf O O Hf O O O Hf U O U O O O O U O O O O O O O B B O O O O U O O O O U U O", "tags": "01111111100001010101110111110010001100111110011111000000000100001001011121112222112112211221212212122121211122121112112211112121121122212122222111111111111111111111111111111", "positions_angstrom": [[6.223, 4.49, 6.47], [6.035, 4.268, 9.535], [8.308, 2.642, 10.639], [2.478, 4.283, 14.159], [8.236, 3.204, 20.753], [0.972, 5.534, 10.924], [0.987, 4.808, 9.47], [9.988, 3.518, 13.0], [0.122, 4.765, 12.075], [4.187, 0.811, 5.819], [7.568, 8.087, 5.921], [6.368, 3.982, 7.998], [7.666, 4.291, 5.722], [6.914, 2.874, 17.39], [9.73, 7.758, 7.402], [2.373, 2.846, 13.329], [4.166, 2.169, 8.013], [7.045, 0.372, 13.879], [9.373, 4.705, 7.656], [6.59, 9.924, 10.612], [5.13, 7.583, 10.736], [5.49, 0.252, 11.52], [4.89, 8.663, 6.274], [8.874, 2.691, 12.148], [6.514, 7.292, 9.887], [4.905, 5.005, 12.245], [4.54, 9.772, 12.356], [7.844, 7.674, 10.698], [3.679, 10.112, 8.113], [10.27, 10.38, 7.13], [7.381, 0.001, 9.307], [9.988, 9.17, 8.143], [6.169, 7.696, 6.73], [6.127, 0.39, 8.295], [3.736, 4.452, 11.292], [5.599, 5.693, 13.548], [9.416, 6.224, 5.372], [9.2, 7.764, 5.867], [9.42, 3.436, 9.818], [2.598, 5.677, 11.29], [2.772, 9.766, 15.314], [0.474, 7.062, 10.688], [0.994, 8.613, 10.353], [8.571, 9.499, 8.82], [10.389, 3.931, 8.669], [4.437, 4.215, 9.867], [8.243, 1.223, 9.898], [6.624, 5.709, 9.806], [2.552, 8.744, 10.684], [6.179, 0.867, 19.396], [9.216, 4.729, 6.026], [3.746, 9.859, 6.493], [6.428, 7.874, 8.353], [5.076, 3.48, 5.864], [2.205, 9.547, 5.952], [0.645, 10.102, 5.796], [0.906, 2.618, 6.127], [0.977, 9.071, 8.764], [0.717, 1.18, 5.324], [6.818, 3.252, 10.512], [3.995, 2.358, 6.393], [5.842, 6.102, 6.431], [2.51, 2.918, 6.001], [4.596, 0.791, 8.776], [4.58, 1.008, 10.377], [0.59, 2.769, 7.747], [10.373, 3.712, 5.45], [10.429, 9.427, 11.246], [10.183, 8.895, 5.101], [8.219, 5.837, 15.264], [0.777, 2.546, 13.281], [5.751, 2.272, 16.396], [9.762, 4.673, 23.077], [3.086, 2.533, 16.484], [1.134, 6.39, 17.831], [8.008, 1.727, 17.855], [1.013, 0.538, 23.37], [6.262, 8.447, 24.466], [2.758, 3.2, 24.469], [6.262, 9.92, 23.077], [6.065, 6.123, 19.209], [9.713, 1.852, 20.736], [6.261, 1.948, 22.884], [1.121, 0.914, 21.248], [0.252, 6.972, 15.873], [4.51, 1.904, 24.842], [1.012, 1.908, 24.842], [4.344, 0.739, 21.219], [6.498, 2.343, 20.721], [9.762, 3.202, 24.469], [2.763, 9.923, 23.083], [9.808, 7.05, 20.701], [6.259, 3.199, 24.468], [6.197, 3.456, 18.762], [1.012, 7.156, 24.842], [9.765, 8.451, 24.471], [4.562, 10.072, 19.497], [2.762, 1.951, 22.883], [8.294, 8.478, 20.29], [4.511, 0.537, 23.368], [4.509, 5.785, 23.362], [8.889, 8.474, 12.107], [6.265, 7.197, 22.88], [4.403, 6.016, 21.181], [8.008, 1.904, 24.84], [1.204, 9.968, 19.18], [2.729, 6.199, 19.124], [7.814, 10.165, 19.165], [8.013, 7.154, 24.836], [1.011, 5.79, 23.366], [1.507, 2.578, 17.863], [1.008, 4.351, 24.895], [4.459, 4.977, 17.41], [2.74, 0.938, 19.142], [8.099, 1.175, 14.78], [4.51, 4.345, 24.89], [2.894, 2.116, 20.772], [1.056, 6.051, 21.319], [9.768, 1.953, 22.885], [2.762, 8.449, 24.469], [4.821, 7.123, 13.698], [7.779, 9.603, 13.194], [8.53, 9.783, 17.172], [7.94, 0.682, 21.19], [8.01, 4.346, 24.891], [6.172, 8.874, 18.983], [9.764, 9.923, 23.082], [1.105, 8.478, 17.716], [9.218, 7.093, 13.461], [6.261, 4.67, 23.077], [2.641, 7.354, 20.773], [0.382, 2.812, 19.463], [4.513, 7.152, 24.835], [2.76, 7.2, 22.882], [9.772, 7.202, 22.883], [7.842, 3.826, 16.411], [8.01, 5.785, 23.364], [9.764, 0.245, 19.41], [2.758, 4.673, 23.08], [8.011, 0.535, 23.369], [4.514, 9.594, 24.894], [8.01, 9.595, 24.894], [1.014, 9.599, 24.899], [4.461, 4.744, 19.487], [4.258, 0.916, 15.763], [2.932, 3.166, 11.824], [3.68, 7.881, 12.16], [3.368, 1.765, 13.986], [7.971, 6.115, 21.254], [2.128, 7.922, 13.282], [5.79, 10.401, 14.813], [1.387, 8.437, 15.495], [4.693, 3.325, 20.96], [9.233, 3.946, 14.36], [0.763, 8.472, 20.575], [10.492, 9.852, 15.095], [2.887, 3.474, 19.225], [6.324, 1.161, 12.585], [10.404, 2.446, 16.308], [8.425, 4.487, 15.381], [8.237, 6.335, 13.991], [2.934, 8.903, 19.476], [10.064, 6.252, 18.926], [5.259, 4.801, 14.822], [7.142, 6.008, 13.186], [6.353, 7.382, 20.612], [0.946, 0.594, 17.452], [4.76, 8.552, 21.042], [4.492, 10.437, 17.387], [1.535, 4.54, 17.046], [3.398, 4.745, 15.901], [9.481, 0.799, 16.436], [2.756, 6.76, 16.101]]}, "structure_after_r2SCAN": {"cell_angstrom": [10.5, 10.5, 30.0], "elements": "Si Si Si O O Si O Si O O O O O Si O Si O Si O O O Si O O Si O O O O O Si Si Si O Si Si O Si O O O O Si O Si O O O O O Si Si O O O Si Si O O O Si O O Si O O O O O O O O O O Hf O Hf Hf Hf O O Hf O O O O O O Hf Hf O Hf Hf O O Hf Hf O O Hf Hf Hf O O O Hf O Hf O Hf Hf O O O O O Hf O O Hf O O O O O O O O O O Hf O O O O O Hf O O Hf O O O Hf U O U O O O O U O O O O O O O B B O O O O U O O O O U U O", "tags": "01111111100001010101110111110010001100111110011111000000000100001001011121112222112112211221212212122121211122121112112211112121121122212122222111111111111111111111111111111", "positions_angstrom": [[6.223, 4.49, 6.47], [6.099, 4.27, 9.543], [8.348, 2.624, 10.66], [2.626, 4.257, 14.172], [8.479, 3.166, 20.767], [1.013, 5.527, 10.904], [0.993, 4.826, 9.441], [10.106, 3.47, 12.986], [0.204, 4.724, 12.053], [4.187, 0.811, 5.819], [7.568, 8.087, 5.921], [6.368, 3.982, 7.998], [7.666, 4.291, 5.722], [7.156, 2.835, 17.402], [9.73, 7.758, 7.402], [2.506, 2.822, 13.352], [4.166, 2.169, 8.013], [7.234, 0.359, 13.83], [9.373, 4.705, 7.656], [6.6, 9.887, 10.59], [5.218, 7.556, 10.719], [5.54, 0.232, 11.519], [4.89, 8.663, 6.274], [8.974, 2.649, 12.148], [6.61, 7.282, 9.866], [4.942, 5.096, 12.233], [4.6, 9.732, 12.352], [7.945, 7.679, 10.658], [3.679, 10.112, 8.113], [10.27, 10.38, 7.13], [7.385, 0.002, 9.304], [9.988, 9.17, 8.143], [6.169, 7.696, 6.73], [6.127, 0.39, 8.295], [3.8, 4.46, 11.293], [5.737, 5.708, 13.522], [9.416, 6.224, 5.372], [9.2, 7.764, 5.867], [9.436, 3.426, 9.818], [2.639, 5.655, 11.254], [3.043, 9.726, 15.364], [0.514, 7.066, 10.712], [1.069, 8.61, 10.346], [8.571, 9.499, 8.82], [10.389, 3.931, 8.669], [4.5, 4.24, 9.869], [8.252, 1.208, 9.921], [6.725, 5.7, 9.797], [2.638, 8.68, 10.672], [6.464, 0.826, 19.397], [9.216, 4.729, 6.026], [3.746, 9.859, 6.493], [6.428, 7.874, 8.353], [5.076, 3.48, 5.864], [2.205, 9.547, 5.952], [0.645, 10.102, 5.796], [0.906, 2.618, 6.127], [0.977, 9.071, 8.764], [0.717, 1.18, 5.324], [6.864, 3.258, 10.54], [3.995, 2.358, 6.393], [5.842, 6.102, 6.431], [2.51, 2.918, 6.001], [4.596, 0.791, 8.776], [4.612, 0.993, 10.386], [0.59, 2.769, 7.747], [10.373, 3.712, 5.45], [10.551, 9.45, 11.264], [10.183, 8.895, 5.101], [8.357, 5.807, 15.23], [0.91, 2.516, 13.266], [5.995, 2.205, 16.401], [10.058, 4.661, 23.112], [3.34, 2.514, 16.528], [1.416, 6.383, 17.898], [8.268, 1.691, 17.833], [1.309, 0.526, 23.405], [6.558, 8.434, 24.502], [3.054, 3.188, 24.504], [6.558, 9.908, 23.113], [6.326, 6.073, 19.219], [9.975, 1.834, 20.78], [6.557, 1.936, 22.919], [1.415, 0.917, 21.266], [0.493, 6.978, 15.894], [4.806, 1.891, 24.877], [1.308, 1.896, 24.877], [4.652, 0.731, 21.234], [6.758, 2.294, 20.761], [10.057, 3.19, 24.504], [3.059, 9.911, 23.118], [10.092, 7.03, 20.75], [6.554, 3.187, 24.504], [6.429, 3.402, 18.76], [1.308, 7.144, 24.878], [10.061, 8.439, 24.506], [4.854, 10.037, 19.53], [3.058, 1.938, 22.919], [8.563, 8.459, 20.355], [4.807, 0.524, 23.404], [4.805, 5.773, 23.398], [9.026, 8.432, 12.071], [6.561, 7.185, 22.915], [4.696, 6.011, 21.188], [8.303, 1.892, 24.875], [1.475, 9.967, 19.228], [3.006, 6.197, 19.154], [8.104, 10.126, 19.195], [8.308, 7.141, 24.871], [1.307, 5.778, 23.401], [1.73, 2.56, 17.925], [1.304, 4.338, 24.931], [4.689, 4.924, 17.394], [2.992, 0.936, 19.156], [8.331, 1.128, 14.714], [4.806, 4.332, 24.925], [3.192, 2.092, 20.816], [1.346, 6.038, 21.344], [10.064, 1.94, 22.921], [3.058, 8.437, 24.504], [5.007, 7.166, 13.684], [7.915, 9.573, 13.127], [8.858, 9.756, 17.226], [8.208, 0.663, 21.216], [8.306, 4.334, 24.927], [6.454, 8.826, 19.005], [10.06, 9.911, 23.117], [1.451, 8.458, 17.714], [9.351, 7.053, 13.423], [6.557, 4.658, 23.112], [2.916, 7.342, 20.821], [0.568, 2.814, 19.456], [4.809, 7.139, 24.871], [3.056, 7.188, 22.917], [10.068, 7.19, 22.918], [8.046, 3.805, 16.417], [8.306, 5.773, 23.4], [10.039, 0.204, 19.494], [3.054, 4.66, 23.116], [8.307, 0.523, 23.404], [4.81, 9.581, 24.929], [8.306, 9.583, 24.93], [1.31, 9.586, 24.934], [4.721, 4.713, 19.502], [4.479, 0.891, 15.779], [3.066, 3.148, 11.846], [3.798, 7.82, 12.138], [3.49, 1.728, 14.011], [8.257, 6.093, 21.269], [2.28, 7.869, 13.286], [5.993, 10.408, 14.802], [1.634, 8.411, 15.516], [4.97, 3.32, 20.979], [9.385, 3.915, 14.351], [1.041, 8.448, 20.59], [10.741, 9.851, 15.097], [3.116, 3.465, 19.28], [6.432, 1.123, 12.561], [10.638, 2.448, 16.314], [8.588, 4.465, 15.368], [8.372, 6.291, 13.951], [3.208, 8.906, 19.545], [10.339, 6.26, 18.957], [5.423, 4.784, 14.782], [7.282, 5.957, 13.138], [6.632, 7.337, 20.63], [1.144, 0.586, 17.486], [5.074, 8.559, 21.083], [4.708, 10.41, 17.403], [1.79, 4.526, 17.085], [3.599, 4.698, 15.908], [9.728, 0.784, 16.4], [3.004, 6.698, 16.087]]}, "run_times": ["melt and quench of 2 cells with the learned potential PET-MAD, 64 runs (173 atoms): 2,401 to 6,276 s each on 4 vCPUs (AMD EPYC, Intel Xeon).", "r²SCAN relaxation, 126 runs (173 atoms): 574 to 7,458 s each on 16 vCPUs (AMD EPYC, Intel Xeon).", "HSE06 single point, 4 runs (173 atoms): 693 to 2,666 s each on 16 vCPUs (AMD EPYC, Intel Xeon)."]}